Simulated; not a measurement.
{"formula": "CuMgSnS4", "space_group": "Imma", "property": "electric field gradients and quadrupole couplings", "method": {"name": "r²SCAN", "program": "dft", "known_error": "In our tests on 74 crystals, none a known magnet or with a U, 83 quadrupole couplings lay typically 10% from the measured ones, but small ones can be far off, and in four salts with nearly degenerate d orbitals Fe's Mössbauer splittings were mostly 1.6 to 3 times too large."}, "notes": ["The gradients are for atoms at rest. Vzz is the tensor's principal value of largest size. A coupling is the size of eQVzz/h, for the isotope's tabulated quadrupole moment Q (Stone, IAEA, INDC(NDS)-0833, 2021). A site's number counts its element's sites in the structure's order.", "Spin–orbit coupling is left out, which can move the gradients at and beside Sn. In our tests it moved some heavy elements' by next to nothing, and Bi's in Bi₂Se₃ by over half.", "The gradients are those of the magnetic state, whose order, uneven filling of the orbitals or slight distortion can give a site a gradient or an asymmetry that the structure's symmetry forbids. Where it makes a site's atoms differ, the largest is given. An NQR line leaves out the hyperfine field of that order, which would split it."], "caution": "Some of these results are doubtful; see the notes after them.", "structure": {"cell": {"a": 7.249, "b": 7.438, "c": 10.311}, "sites": [["Cu", "4e", 0, 0.25, 0.639], ["Mg", "4c", 0.25, 0.25, 0.25], ["Sn", "4a", 0, 0, 0], ["S", "8h", 0, 0.0085, 0.2449], ["S", "8i", 0.2499, 0.25, 0.499]], "relaxed_in": "r²SCAN", "starting_structure": "a calculated one from the Alexandria database"}, "values": {"sites": {"Cu": {"Vzz_1e21_V_per_m2": 0.81, "asymmetry": 0.93, "Vzz_axis": "along c", "isotope": "63Cu", "quadrupole_coupling_size_MHz": 4.29, "highest_NQR_line_MHz": 2.43}, "Mg": {"Vzz_1e21_V_per_m2": -0.25, "asymmetry": 0.82, "isotope": "25Mg", "quadrupole_coupling_size_MHz": 1.22, "highest_NQR_line_MHz": 0.332}, "Sn": {"Vzz_1e21_V_per_m2": -6.68, "asymmetry": 0.18}, "S1": {"Vzz_1e21_V_per_m2": 9.3, "asymmetry": 0.56, "isotope": "33S", "quadrupole_coupling_size_MHz": 15.6, "highest_NQR_line_MHz": 8.2}, "S2": {"Vzz_1e21_V_per_m2": -8.94, "asymmetry": 0.08, "isotope": "33S", "quadrupole_coupling_size_MHz": 15.0, "highest_NQR_line_MHz": 7.51}}}, "ground_state": {"method": "r²SCAN", "program": "dft", "energy_above_hull_meV_per_atom": 95, "magnetic_order": "antiferromagnetic", "kind_of_order_is_decided_in_this_method": false}, "notes_on_the_results": {"notes": ["At Cu, a coarser mesh of k-points changes the gradient by 8%.", "By Löwdin's projections, Cu's d orbitals hold 9.61 electrons, and dxy + dx²−y² − (dxz + dyz)/2 − dz² is +0.01, with z along the axis of Vzz. These counts move charge from anions to cations, so they compare only between sites with like neighbours, and to about 0.03 electron. A positive imbalance makes Vzz more positive, but uneven p orbitals, which aren't counted, often outweigh it.", "At Mg, Sn, S1 and S2, a coarser mesh of k-points may change the gradient by up to a quarter, or by 0.04 × 10²¹ V/m² where it is small.", "Where the asymmetry is near 1, Vzz's sign and axis say little.", "The remaining notes are on the crystal's structure and ground state.", "The magnetic order is undecided, since the lowest states are too close to rank with confidence. Only some starts reach its moments, and DFT often gives such a metal moments that the real one lacks, so this one's may not be real."]}, "run_times": {"this_property": ["r²SCAN single point with electric field gradients, 2 runs (14 atoms, spin-polarised): 59 s (7×7×7 k-mesh) and 98 s (9×9×9 k-mesh) on 16 vCPUs (AMD EPYC).", "r²SCAN single point (14 atoms, 7×7×7 k-mesh, spin-polarised): 90 s on 16 vCPUs (AMD EPYC).", "Together these used 66 vCPU-minutes."]}}